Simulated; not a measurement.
{"series": "Capture at the levels of Zn_Si in α-quartz SiO₂", "what_changes": "the charge", "about": "These values are gathered from the members' own records, and the series may have further members that aren't given here. A pair of members is compared in the methods that have both. The methods disagree on it if two put it in opposite orders, each by more than any stated margin, and it's otherwise too close to tell if one is within that margin. Signs are counted likewise. A percentage is null where the mean size is within the margin. Agreement between methods doesn't show that they're right.", "quantities": [{"quantity": "the level above the valence band, in eV", "methods_and_checks": ["DFT, in supercells of 120 to 224 sites, with the screened hybrid HSE06, r²SCAN with 1/ε∞ of exact exchange (DD-r²SCAN), the middle-range hybrid HISS and plain r²SCAN. Each has its own band edges and its own curves, along the line between the two charges' minima. A small v is a vacancy. HSE06's levels passed their lab check, missing 55 measured ones, mostly in Si, Ge and GaN, by 0.13 eV on average (10% of the gap), while HISS's and r²SCAN's failed it. HSE06's differences within a host missed by 0.14 eV, nearly their own mean size, its only three in oxides were about 0.4 eV too shallow, and no gate oxide or silicon nitride was checked."], "members": [{"member": "(+2/+1)", "note": "Its own record has further notes. In Zn_Si(+2), Zn has left its site. In Zn_Si(+1), Zn has left its site. It's outside the gap in r²SCAN. The search for starts, in HSE06 or r²SCAN, met a state well under its own lowest Zn_Si(+2), at this charge or another, in which the host had rearranged further or another defect had formed. That state wasn't taken as a start. The search for starts, in HSE06 or r²SCAN, met a state well under its own lowest Zn_Si(+1), at this charge or another, in which the host had rearranged further or another defect had formed. That state wasn't taken as a start.", "HSE06": 0.16, "HISS": 0.77, "r²SCAN": -0.72}, {"member": "(0/-1)", "note": "Its own record has further notes.", "HSE06": 2.28, "r²SCAN": 0.78}, {"member": "(-1/-2)", "note": "Its own record has further notes.", "HSE06": 3.22, "r²SCAN": 2.82}]}, {"quantity": "the mean of the two charges' relaxation energies, in eV", "methods_and_checks": ["DFT, in supercells of 120 to 224 sites, with the screened hybrid HSE06, r²SCAN with 1/ε∞ of exact exchange (DD-r²SCAN), the middle-range hybrid HISS and plain r²SCAN. Each has its own band edges and its own curves, along the line between the two charges' minima. A small v is a vacancy. These missed their lab check: 20 in HSE06, mostly in GaN, were too large by 0.17 eV on average (53% of their mean), as an offset and not a factor, though changes within a host were good to 28%."], "members": [{"member": "(+2/+1)", "note": "Its own record has further notes. In Zn_Si(+2), Zn has left its site. In Zn_Si(+1), Zn has left its site. HSE06's and r²SCAN's rest on an extended curve.", "HSE06": 1.41, "DD-r²SCAN": 1.67, "HISS": 1.6}, {"member": "(0/-1)", "note": "Its own record has further notes.", "HSE06": 3.49, "r²SCAN": 2.84}, {"member": "(-1/-2)", "note": "Its own record has further notes.", "HSE06": 0.84, "r²SCAN": 0.81}]}, {"quantity": "the classical barrier to capturing a hole, in eV, where the level is in the gap and the curves give one under 2.5", "methods_and_checks": ["DFT, in supercells of 120 to 224 sites, with the screened hybrid HSE06, r²SCAN with 1/ε∞ of exact exchange (DD-r²SCAN), the middle-range hybrid HISS and plain r²SCAN. Each has its own band edges and its own curves, along the line between the two charges' minima. A small v is a vacancy. These missed their lab check: half of 16 in HSE06 were 0.12 to 2.3 eV where the measured activation energy is under 0.09, so a high one doesn't show that the real capture is slow."], "members": [{"member": "(+2/+1)", "note": "Its own record has further notes. In Zn_Si(+2), Zn has left its site. In Zn_Si(+1), Zn has left its site. HSE06's and HISS's rest on an extended curve.", "DD-r²SCAN": 0.04}, {"member": "(0/-1)", "note": "Its own record has further notes. HSE06's is not found, as the level stops moving.", "r²SCAN": 0.09}, {"member": "(-1/-2)", "note": "Its own record has further notes. HSE06's and r²SCAN's rest on an extended curve."}]}]}